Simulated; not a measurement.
{"material": "amorphous SiO₂/largely crystalline HfO₂ with an oxide layer of 75% Ge and 25% Mg", "family": "dipole layers between amorphous silica and largely crystalline hafnia", "design": {"dopant": "Mg", "codopant": "Ge", "share": 75}, "added_cations_1e14_per_cm2": {"Ge": 5.44, "Mg": 1.81}, "method": "Learned potentials made this structure. NEP89 quenched the two films, and PET-MAD relaxed them, and then, with every mass set to 25 u, melted the middle of the stack at 5000 K, held it at 3200 K for 4.5 ps, cooled it to 1400 K in 9 ps and then to 100 K, and relaxed it. r²SCAN at 500 eV (PAW, Γ point, dipole correction) then relaxed it for up to 12 steps, towards 0.12 eV/Å. Atoms tagged 0 stayed where the potentials put them, and those tagged 2 moved as one body. The undoped stacks' and crystalline oxides' values were calculated beforehand in the DFT code, with the same PAW files. A threshold shift is the vacuum step of a blank, which is the same stack with a layer of HfO₂, less this stack's.", "check_against_measurements": "This method missed its check: for six elements, differences between mean shifts were 0.32 V off, where 0.25 was allowed and predicting no change gives 0.44. That supports a large change's direction, and not its size. The other quantities are unchecked. No measured shift was compared for Ge.", "limits": "There is no silicon channel, gate metal or fixed charge, and the layer was put at the interface by hand. The potentials have no explicit long-range electrostatics. PET-MAD's energies favour large dipoles more than r²SCAN's do, so it probably exaggerates differences between layers. The slab's free faces can set its gap. The melt's height is fixed by an assumed volume for each oxide, which the added thickness mostly repeats.", "note": "This is one small glass. Its step scatters from glass to glass by 0.6 to 1.2 V, depending on the layer, so only the mean of many is a prediction. A state's shares are as the DFT code divides it among the atoms, and another division would give other shares.", "zero_of_the_shifts": "The blank only adds HfO₂ to HfO₂, which should shift nothing, yet its vacuum step lies 0.26 ± 0.05 V from that of the stack with no layer, for an unknown cause. So the zero of these shifts is unsure by about that much, and those from the blank were mostly more negative than the measured ones. This layer's mean shift is negative from the blank and positive from the stack with no layer, so the calculation doesn't show which way it moves a threshold.", "threshold_shift_of_all_cells_V": {"mean": -0.193, "standard_error": 0.07, "cells": 127, "mean_from_the_stack_with_no_layer": 0.063}, "r2SCAN": {"vacuum_step_hafnia_less_silica_eV": -1.147, "slab_gap_eV": 3.889, "highest_filled_state_shares": {"O": 0.96, "Si": 0.0, "Hf": 0.04, "Ge": 0.0, "Mg": 0.0}, "lowest_empty_state_shares": {"O": 0.44, "Si": 0.01, "Hf": 0.49, "Ge": 0.06, "Mg": 0.0}, "threshold_shift_V": 0.413, "largest_force_left_eV_per_angstrom": 0.149, "dopants": {"Ge": {"effective_coordination_number": 4.19, "oxygen_bond_angstrom": 1.774, "share_of_its_oxygens_on_Si": 0.38, "share_of_its_oxygens_on_Hf": 0.5}, "Mg": {"effective_coordination_number": 4.21, "oxygen_bond_angstrom": 2.049, "share_of_its_oxygens_on_Si": 0.5, "share_of_its_oxygens_on_Hf": 0.62}}, "Si_O_Si_bridges": 40, "oxygens_on_one_Si": 16, "O_O_bonds": 0}, "structure_from_the_learned_potentials": {"cell_angstrom": [10.5, 10.5, 29.0], "elements": "O O Si O O O O O O O Si O O O Si Si O O Si Si O O Si Si O O Si O Si Si O Si Si Si Si Si O Si Si O Si O Si O O O O O Si O O O O O O Si O O O O O O O Si O O Si O O O O O O Hf Hf Hf O O O Hf O O O O O Hf O O O Hf Hf Hf O O O Hf O O O O O Hf O O O O O O O Hf O O O O Hf O Hf O O Hf Hf O O O Hf O O O O O Hf O Hf Hf Hf Hf O Hf O O O Hf O Hf O Ge O O O Ge Mg Ge O Ge Ge O O Mg O O O O O Ge O O", "tags": "1010001011010010111101101000001110001111111110101111000010000010000101112211222121112211111212222121121221212212111112122111222222211112111222211111111111111111111111", "positions_angstrom": [[8.853, 8.961, 10.131], [10.096, 2.97, 6.183], [10.279, 9.366, 10.828], [10.276, 7.886, 8.306], [8.275, 9.634, 7.663], [0.673, 5.413, 7.424], [8.289, 4.532, 10.589], [6.567, 9.819, 5.518], [1.152, 6.252, 9.842], [9.98, 10.428, 12.044], [7.968, 6.648, 6.532], [7.758, 7.626, 13.099], [10.433, 0.871, 7.727], [6.603, 4.826, 8.524], [6.495, 9.108, 16.995], [10.237, 1.318, 6.173], [4.16, 5.87, 15.024], [7.687, 0.758, 13.19], [9.05, 1.276, 12.428], [1.386, 6.795, 11.342], [8.426, 7.992, 5.676], [4.548, 1.6, 11.21], [5.304, 5.052, 14.236], [3.906, 7.888, 8.082], [2.902, 7.286, 11.577], [9.047, 0.356, 5.548], [1.273, 0.52, 8.558], [5.052, 3.951, 6.702], [8.095, 9.594, 6.05], [8.754, 8.41, 8.614], [5.705, 3.897, 10.675], [3.874, 8.534, 11.19], [4.475, 2.945, 10.297], [2.573, 0.771, 6.018], [4.541, 2.48, 7.153], [5.128, 10.182, 6.183], [3.181, 9.899, 11.769], [1.734, 2.712, 10.692], [0.368, 5.238, 13.789], [6.632, 6.508, 10.556], [6.794, 4.97, 10.118], [5.287, 8.455, 11.944], [3.442, 0.953, 12.191], [3.042, 3.667, 10.647], [1.952, 1.647, 11.926], [2.347, 10.496, 7.454], [4.774, 3.551, 13.944], [4.578, 6.407, 7.933], [9.382, 3.419, 10.205], [0.365, 3.531, 10.852], [0.934, 6.41, 14.773], [8.829, 2.052, 10.999], [7.896, 7.128, 8.101], [5.435, 1.147, 6.865], [3.135, 2.264, 6.357], [9.962, 4.317, 7.145], [6.898, 9.674, 15.473], [4.354, 2.448, 8.76], [2.32, 7.533, 7.843], [6.473, 6.124, 6.175], [8.878, 5.3, 6.422], [1.109, 0.936, 5.338], [4.039, 8.535, 9.569], [0.96, 6.769, 8.318], [9.624, 3.639, 8.592], [4.681, 8.892, 7.068], [5.628, 5.337, 7.325], [1.73, 1.865, 9.309], [3.78, 10.468, 5.259], [0.425, 8.092, 11.57], [3.703, 1.126, 13.75], [0.835, 9.981, 9.745], [5.834, 5.732, 21.73], [7.089, 2.23, 23.312], [8.739, 3.758, 18.438], [3.446, 3.656, 18.313], [8.557, 5.734, 21.917], [5.835, 2.231, 21.73], [5.797, 0.482, 23.687], [3.396, 7.613, 18.116], [5.795, 7.487, 23.686], [2.262, 1.945, 18.066], [5.119, 0.591, 20.102], [9.826, 7.515, 20.11], [0.542, 3.983, 23.678], [9.673, 7.483, 22.205], [9.974, 8.561, 17.784], [1.833, 7.404, 19.34], [8.89, 4.043, 16.275], [2.454, 5.253, 15.75], [8.571, 7.174, 18.417], [7.091, 9.229, 23.312], [4.322, 5.79, 18.209], [3.309, 2.234, 21.926], [5.837, 9.228, 21.728], [9.672, 3.983, 22.204], [0.543, 0.482, 23.679], [7.134, 9.953, 18.228], [8.559, 9.232, 21.918], [9.098, 6.924, 15.805], [10.384, 9.183, 14.733], [4.421, 7.486, 22.216], [1.877, 0.232, 19.863], [8.238, 7.481, 23.735], [2.984, 3.983, 23.738], [4.565, 7.649, 20.011], [5.796, 3.985, 23.687], [9.88, 5.63, 18.216], [8.236, 3.983, 23.73], [1.834, 9.232, 23.312], [9.923, 3.914, 20.08], [0.542, 7.483, 23.679], [1.208, 1.089, 15.618], [10.237, 2.45, 17.816], [5.796, 5.884, 19.621], [2.025, 3.791, 19.841], [0.849, 1.934, 19.623], [0.585, 5.727, 21.722], [7.455, 2.577, 19.358], [1.835, 5.73, 23.31], [7.09, 5.733, 23.312], [7.086, 7.568, 19.79], [3.944, 0.738, 16.18], [4.89, 3.97, 20.098], [9.672, 0.484, 22.206], [3.307, 9.235, 21.926], [2.983, 0.483, 23.741], [3.308, 5.734, 21.924], [0.582, 2.231, 21.724], [8.238, 0.481, 23.733], [4.423, 0.484, 22.217], [5.003, 2.436, 18.167], [0.512, 8.012, 16.132], [0.563, 9.276, 19.549], [5.905, 9.262, 19.654], [4.423, 3.985, 22.215], [2.428, 7.27, 16.441], [10.21, 2.474, 15.719], [7.077, 7.631, 17.04], [0.584, 9.228, 21.724], [8.555, 2.232, 21.918], [1.836, 2.232, 23.31], [2.981, 7.483, 23.739], [0.876, 5.507, 19.535], [1.001, 5.599, 12.356], [2.39, 0.63, 16.892], [9.265, 5.045, 13.741], [1.886, 4.998, 17.654], [8.731, 1.196, 15.816], [7.294, 0.873, 14.933], [8.443, 8.475, 14.604], [8.391, 5.394, 15.244], [5.56, 5.756, 12.816], [6.418, 7.138, 12.191], [5.789, 2.259, 19.715], [1.018, 3.99, 14.671], [7.365, 5.306, 18.579], [0.688, 0.257, 13.846], [1.86, 9.522, 17.445], [3.45, 3.432, 16.175], [10.008, 1.903, 13.579], [4.948, 8.945, 17.682], [6.698, 5.174, 15.11], [4.357, 2.19, 15.099], [6.098, 1.96, 15.423], [9.888, 0.422, 20.03]]}, "structure_after_r2SCAN": {"cell_angstrom": [10.5, 10.5, 29.0], "elements": "O O Si O O O O O O O Si O O O Si Si O O Si Si O O Si Si O O Si O Si Si O Si Si Si Si Si O Si Si O Si O Si O O O O O Si O O O O O O Si O O O O O O O Si O O Si O O O O O O Hf Hf Hf O O O Hf O O O O O Hf O O O Hf Hf Hf O O O Hf O O O O O Hf O O O O O O O Hf O O O O Hf O Hf O O Hf Hf O O O Hf O O O O O Hf O Hf Hf Hf Hf O Hf O O O Hf O Hf O Ge O O O Ge Mg Ge O Ge Ge O O Mg O O O O O Ge O O", "tags": "1010001011010010111101101000001110001111111110101111000010000010000101112211222121112211111212222121121221212212111112122111222222211112111222211111111111111111111111", "positions_angstrom": [[8.835, 8.952, 10.13], [10.096, 2.97, 6.183], [10.263, 9.369, 10.808], [10.276, 7.886, 8.306], [8.275, 9.634, 7.663], [0.673, 5.413, 7.424], [8.293, 4.539, 10.591], [6.567, 9.819, 5.518], [1.164, 6.265, 9.836], [9.917, 10.458, 11.983], [7.968, 6.648, 6.532], [7.757, 7.697, 13.166], [10.433, 0.871, 7.727], [6.603, 4.826, 8.524], [6.343, 9.325, 16.787], [10.237, 1.318, 6.173], [4.133, 5.97, 14.812], [7.571, 0.918, 13.027], [8.977, 1.318, 12.307], [1.399, 6.826, 11.325], [8.426, 7.992, 5.676], [4.562, 1.619, 11.162], [5.302, 5.107, 14.108], [3.906, 7.888, 8.082], [2.915, 7.306, 11.58], [9.047, 0.356, 5.548], [1.273, 0.52, 8.558], [5.052, 3.951, 6.702], [8.095, 9.594, 6.05], [8.754, 8.41, 8.614], [5.686, 3.953, 10.659], [3.896, 8.544, 11.181], [4.473, 2.979, 10.285], [2.573, 0.771, 6.018], [4.541, 2.48, 7.153], [5.128, 10.182, 6.183], [3.206, 9.913, 11.738], [1.732, 2.71, 10.695], [0.306, 5.295, 13.707], [6.727, 6.565, 10.524], [6.805, 5.006, 10.117], [5.319, 8.477, 11.912], [3.478, 0.962, 12.154], [3.028, 3.68, 10.636], [1.976, 1.647, 11.928], [2.347, 10.496, 7.454], [4.734, 3.627, 13.802], [4.578, 6.407, 7.933], [9.376, 3.427, 10.182], [0.349, 3.506, 10.86], [0.893, 6.496, 14.644], [8.794, 2.031, 10.852], [7.896, 7.128, 8.101], [5.435, 1.147, 6.865], [3.135, 2.264, 6.357], [9.962, 4.317, 7.145], [6.606, 9.887, 15.248], [4.354, 2.448, 8.76], [2.32, 7.533, 7.843], [6.473, 6.124, 6.175], [8.878, 5.3, 6.422], [1.109, 0.936, 5.338], [4.049, 8.537, 9.561], [0.96, 6.769, 8.318], [9.624, 3.639, 8.592], [4.681, 8.892, 7.068], [5.628, 5.337, 7.325], [1.73, 1.862, 9.312], [3.78, 10.468, 5.259], [0.434, 8.119, 11.566], [3.828, 1.152, 13.685], [0.827, 9.975, 9.733], [5.874, 5.754, 21.549], [7.128, 2.252, 23.13], [8.762, 3.781, 18.274], [3.488, 3.715, 18.143], [8.597, 5.756, 21.736], [5.874, 2.252, 21.548], [5.836, 0.503, 23.505], [3.399, 7.414, 17.919], [5.835, 7.508, 23.505], [2.246, 2.045, 17.864], [5.075, 0.628, 19.943], [9.862, 7.467, 19.901], [0.582, 4.004, 23.497], [9.713, 7.504, 22.023], [9.995, 8.616, 17.635], [1.87, 7.49, 19.197], [8.817, 3.99, 16.111], [2.455, 5.376, 15.566], [8.626, 7.201, 18.151], [7.131, 9.25, 23.13], [4.535, 5.742, 17.99], [3.349, 2.255, 21.745], [5.877, 9.249, 21.547], [9.711, 4.004, 22.022], [0.582, 0.503, 23.498], [6.86, 10.216, 18.03], [8.598, 9.253, 21.737], [9.118, 6.824, 15.83], [10.264, 9.236, 14.653], [4.461, 7.507, 22.035], [1.913, 0.304, 19.671], [8.278, 7.502, 23.553], [3.023, 4.004, 23.557], [4.58, 7.604, 19.841], [5.835, 4.006, 23.506], [9.957, 5.616, 18.02], [8.276, 4.004, 23.549], [1.873, 9.253, 23.13], [9.938, 3.94, 19.913], [0.581, 7.504, 23.498], [1.226, 1.161, 15.405], [10.226, 2.463, 17.644], [5.889, 5.907, 19.45], [2.025, 3.874, 19.623], [0.865, 1.992, 19.44], [0.624, 5.748, 21.541], [7.445, 2.651, 19.198], [1.875, 5.752, 23.129], [7.13, 5.754, 23.13], [7.093, 7.666, 19.452], [3.978, 0.831, 16.098], [4.913, 3.997, 19.932], [9.712, 0.505, 22.024], [3.346, 9.256, 21.744], [3.022, 0.505, 23.56], [3.347, 5.756, 21.743], [0.621, 2.252, 21.543], [8.278, 0.503, 23.552], [4.462, 0.505, 22.036], [5.003, 2.47, 17.998], [0.545, 8.123, 15.988], [0.628, 9.334, 19.358], [5.821, 9.281, 19.456], [4.463, 4.006, 22.033], [2.49, 7.45, 16.176], [10.17, 2.47, 15.562], [7.272, 8.019, 16.694], [0.623, 9.249, 21.542], [8.594, 2.253, 21.736], [1.875, 2.254, 23.129], [3.021, 7.504, 23.558], [0.872, 5.611, 19.394], [1.0, 5.604, 12.296], [2.381, 0.706, 16.711], [9.206, 5.11, 13.622], [2.112, 5.355, 17.557], [8.708, 1.155, 15.629], [7.218, 1.004, 14.774], [8.213, 8.442, 14.842], [8.344, 5.386, 15.143], [5.658, 5.773, 12.701], [6.492, 7.2, 12.16], [5.789, 2.274, 19.543], [0.952, 4.068, 14.608], [7.434, 5.379, 18.347], [0.576, 0.269, 13.716], [1.751, 9.649, 17.254], [3.432, 3.55, 16.025], [9.94, 1.976, 13.435], [4.894, 8.83, 17.488], [6.633, 5.259, 15.075], [4.381, 2.283, 14.997], [6.133, 2.181, 15.338], [9.923, 0.457, 19.847]]}, "run_times": ["melt and quench of 2 cells with the learned potential PET-MAD, 64 runs (166 atoms): 1,960 to 6,501 s each on 4 vCPUs (AMD EPYC, Intel Xeon).", "r²SCAN relaxation, 128 runs (166 atoms): 92 to 930 s each on 16 vCPUs (AMD EPYC, Intel Xeon).", "HSE06 single point, 4 runs (166 atoms): 463 to 975 s each on 16 vCPUs (AMD EPYC, Intel Xeon)."]}